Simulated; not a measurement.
{"formula": "Nd5O4(TeO3)2Cl3", "space_group": "C2/m", "property": "phonon spectrum", "method": {"name": "harmonic phonons by finite displacements in r²SCAN", "program": "Our DFT code for the forces and phonopy 4.13 for the interpolation, with our own scripts for the force constants and sums", "known_error": "In our tests of r²SCAN, 11 of 136 crystals with a measured structure had an imaginary mode, and in 7 crystals whose lowest mode was at 20i to 73i cm⁻¹, VASP's lay within 9 cm⁻¹ of it."}, "notes": ["The force constants are from frozen waves at 6 distinct wavevectors, on a superlattice that is at least 11 Å across.", "The LO–TO splitting is from Born charges and ε∞ found by perturbation theory in our DFT code with r²SCAN.", "The optical frequencies at Γ are without the shift of the longitudinal modes.", "The zone's boundary is listed only where a wave doubles the cell.", "The dispersion's lines are in the reciprocal axes of the conventional cell, and run from Γ up to the wave that doubles the primitive cell. A point with * is interpolated, which is least sure for the lowest branches, and can make a real mode imaginary. At ζ = 0 the longitudinal modes have their shift for that direction.", "A negative frequency is an imaginary one.", "Wavevectors q are in the reciprocal axes of the conventional cell.", "Our tests of these vibrations against measurement had no crystal with a partly filled 4f shell in the core.", "The values leave out spin–orbit coupling.", "The remaining notes are on the crystal's structure and ground state.", "Nd is calculated as trivalent, with its 4f electrons held in the core, so their moment and levels are left out. Its PAW file is pslibrary's, regenerated with an added f projector that was set by agreement with VASP.", "The gap in r²SCAN is usually too narrow, but the 4f levels that are left out, above all Pr's and Tb's, can really lie inside a wide gap, and make the real one narrower still.", "The ground state's values with spin–orbit coupling are our DFT code's without it, plus the changes that VASP finds in r²SCAN, since our DFT code can't add it with our PAW files that hold 4f electrons in the core."], "caution": "Some of these results are doubtful; see the notes after them.", "values": {"has_imaginary_modes": true, "most_imaginary_frequency_cm-1": -16, "most_imaginary_at": "q = (1, 0, 1/2)", "highest_frequency_cm-1": 878, "optical_frequencies_at_gamma_cm-1": [38, 42, 68, 73, 91, 97, 101, 104, 105, 106, 115, 124, 124, 127, 131, 131, 139, 141, 153, 153, 158, 163, 165, 177, 178, 180, 194, 201, 201, 213, 219, 234, 247, 291, 309, 314, 322, 339, 344, 360, 372, 377, 384, 389, 420, 421, 447, 490, 525, 538, 542, 623, 625, 681, 693, 839, 843], "highest_longitudinal_frequency_at_gamma_cm-1": 878, "frequencies_at_zone_boundary_cm-1": {"q = (1, 0, 1/2)": [-16, 31, 65, 68, 72, 73, 73, 81, 81, 82, 104, 111, 115, 116, 118, 121, 127, 128, 132, 135, 139, 154, 157, 165, 171, 172, 186, 188, 190, 194, 203, 205, 210, 221, 223, 247, 287, 307, 333, 337, 346, 357, 367, 368, 384, 387, 392, 413, 435, 448, 498, 516, 526, 564, 624, 625, 708, 721, 853, 867], "q = (1, 0, 0)": [15, 15, 59, 65, 68, 74, 77, 78, 88, 91, 104, 108, 111, 117, 118, 119, 124, 127, 129, 134, 141, 152, 161, 166, 175, 175, 179, 189, 192, 193, 194, 208, 208, 223, 225, 248, 287, 307, 333, 337, 344, 359, 367, 368, 388, 392, 392, 413, 424, 453, 497, 515, 527, 564, 624, 625, 710, 718, 850, 872], "q = (0, 0, 1/2)": [17, 19, 37, 38, 46, 61, 79, 90, 92, 99, 101, 105, 106, 116, 121, 124, 125, 132, 134, 138, 148, 152, 153, 154, 164, 173, 178, 188, 190, 194, 197, 206, 223, 223, 235, 247, 291, 309, 314, 322, 339, 344, 359, 373, 382, 384, 389, 421, 436, 447, 525, 531, 537, 559, 623, 625, 691, 695, 843, 843], "q = (1/2, 1/2, 0)": [35, 51, 58, 63, 78, 84, 90, 90, 93, 97, 102, 108, 112, 115, 118, 118, 123, 128, 132, 135, 154, 159, 161, 164, 173, 175, 177, 178, 180, 189, 190, 206, 207, 212, 266, 294, 307, 330, 338, 344, 357, 360, 365, 392, 393, 396, 422, 426, 433, 453, 464, 492, 508, 528, 665, 666, 685, 690, 843, 845], "q = (1/2, 1/2, 1/2)": [36, 50, 59, 69, 76, 80, 88, 92, 93, 100, 102, 106, 109, 114, 117, 120, 121, 130, 131, 138, 154, 162, 164, 168, 169, 171, 177, 179, 182, 188, 191, 203, 208, 213, 265, 296, 307, 330, 337, 343, 356, 360, 365, 392, 395, 396, 423, 426, 430, 454, 462, 492, 508, 527, 666, 666, 686, 687, 842, 846]}, "dispersion_cm-1": {"(ζ, 0, 0)": {"ζ = 0": [0, 0, 0, 38, 42, 68, 76, 91, 97, 104, 105, 106, 108, 115, 124, 124, 127, 131, 137, 139, 141, 153, 153, 159, 163, 165, 178, 178, 180, 196, 201, 201, 213, 227, 234, 247, 291, 314, 322, 339, 345, 360, 372, 375, 384, 389, 411, 421, 434, 447, 491, 525, 538, 544, 623, 625, 693, 703, 843, 878], "ζ = 1/2*": [25, 29, 34, 39, 62, 75, 82, 86, 90, 99, 102, 108, 108, 110, 117, 118, 125, 129, 134, 140, 140, 151, 156, 162, 172, 176, 178, 185, 187, 189, 198, 205, 214, 223, 228, 248, 288, 309, 329, 340, 350, 354, 362, 382, 383, 387, 402, 418, 427, 453, 494, 522, 526, 559, 623, 625, 704, 708, 847, 875], "ζ = 1": [15, 15, 59, 65, 68, 74, 77, 78, 88, 91, 104, 108, 111, 117, 118, 119, 124, 127, 129, 134, 141, 152, 161, 166, 175, 175, 179, 189, 192, 193, 194, 208, 208, 223, 225, 248, 287, 307, 333, 337, 344, 359, 367, 368, 388, 392, 392, 413, 424, 453, 497, 515, 527, 564, 624, 625, 710, 718, 850, 872]}, "(0, ζ, 0)": {"ζ = 0": [0, 0, 0, 42, 64, 68, 73, 91, 97, 101, 105, 105, 115, 116, 124, 125, 127, 131, 131, 139, 141, 153, 155, 158, 164, 165, 177, 178, 180, 194, 201, 201, 213, 219, 241, 247, 293, 309, 322, 331, 345, 360, 372, 377, 384, 389, 420, 421, 428, 447, 490, 525, 538, 542, 625, 676, 681, 693, 839, 843], "ζ = 1/2*": [50, 52, 64, 70, 76, 78, 83, 87, 93, 99, 99, 105, 107, 111, 114, 121, 123, 131, 132, 143, 148, 155, 160, 171, 172, 177, 179, 183, 186, 188, 196, 197, 206, 208, 268, 288, 309, 331, 338, 343, 357, 365, 367, 386, 391, 396, 424, 427, 432, 453, 459, 499, 506, 526, 664, 668, 680, 695, 842, 845], "ζ = 1": [15, 15, 59, 65, 68, 74, 77, 78, 88, 91, 104, 108, 111, 117, 118, 119, 124, 127, 129, 134, 141, 152, 161, 166, 175, 175, 179, 189, 192, 193, 194, 208, 208, 223, 225, 248, 287, 307, 333, 337, 344, 359, 367, 368, 388, 392, 392, 413, 424, 453, 497, 515, 527, 564, 624, 625, 710, 718, 850, 872]}, "(0, 0, ζ)": {"ζ = 0": [0, 0, 0, 38, 42, 68, 74, 91, 97, 101, 104, 105, 106, 115, 124, 124, 129, 131, 132, 139, 143, 153, 153, 163, 165, 175, 178, 180, 186, 195, 201, 210, 213, 228, 234, 247, 291, 309, 314, 322, 339, 345, 360, 372, 382, 384, 389, 421, 436, 447, 525, 530, 538, 560, 623, 625, 693, 693, 843, 843], "ζ = 1/4*": [12, 12, 31, 38, 40, 64, 77, 90, 94, 100, 104, 104, 106, 115, 122, 125, 127, 131, 134, 139, 145, 152, 154, 160, 164, 172, 178, 182, 192, 195, 197, 207, 218, 227, 234, 247, 291, 309, 314, 322, 339, 345, 360, 373, 382, 384, 389, 421, 436, 447, 525, 531, 538, 560, 623, 625, 691, 695, 843, 843], "ζ = 1/2": [17, 19, 37, 38, 46, 61, 79, 90, 92, 99, 101, 105, 106, 116, 121, 124, 125, 132, 134, 138, 148, 152, 153, 154, 164, 173, 178, 188, 190, 194, 197, 206, 223, 223, 235, 247, 291, 309, 314, 322, 339, 344, 359, 373, 382, 384, 389, 421, 436, 447, 525, 531, 537, 559, 623, 625, 691, 695, 843, 843]}}, "density_of_states": {"bin_width_cm-1": 50, "percent_of_modes": [4, 13, 18, 18, 6, 3, 7, 10, 5, 3, 4, 1, 2, 4, 1, 0, 2, 1], "percent_imaginary": "<0.1"}, "mean_frequency_cm-1": null, "zero_point_energy_meV_per_atom": null, "vibrational_entropy_J_per_K_mol_atoms": null, "isochoric_heat_capacity_J_per_K_mol_atoms": null}, "structure": {"cell": {"a": 12.762, "b": 5.668, "c": 10.196, "beta": 90.32}, "sites": [["Nd", "2a", 0, 0, 0], ["Nd", "4i", 0.2908, 0, 0.1052], ["Nd", "4i", 0.3985, 0, 0.7684], ["Te", "4i", 0.0854, 0, 0.6733], ["Cl", "2d", 0, 0.5, 0.5], ["Cl", "4i", 0.1624, 0, 0.3491], ["O", "4i", 0.2246, 0, 0.7192], ["O", "8j", 0.052, 0.2415, 0.7957], ["O", "8j", 0.1456, 0.2534, 0.058]], "relaxed_in": "r²SCAN", "starting_structure": "a calculated one from the Materials Project"}, "ground_state": {"method": "r²SCAN", "program": "our DFT code", "energy_above_hull_meV_per_atom": 0, "magnetic_order_without_4f_moments": "none"}, "notes_on_the_results": {"notes": ["There are imaginary modes at 1 of the 6 wavevectors that were calculated. The lowest calculated mode is 16i cm⁻¹ at q = (1, 0, 1/2). It has 38% of its kinetic energy on O, 28% on Nd and 27% on Cl, and moves the atoms mostly along b. O moves furthest. So the crystal would probably distort at 0 K, unless zero-point motion prevents it. Heat can make such a structure stable, which harmonic phonons can't show.", "The sums over the modes don't count as values, since they need every mode to be real. With every imaginary mode taken as a real one of the same size, the sums over the zone give a mean frequency of 277 cm⁻¹, a zero-point energy of 51.5 meV per atom, and at 298 K an entropy of 27.1 and a heat capacity of 20.8 J/(K·mol of atoms). The lowest gap in the spectrum runs from 565 to 623 cm⁻¹."]}, "run_times": {"this_property": ["Our DFT code, r²SCAN single point, 41 runs (20 atoms, 32 k-points): 28 to 53 s each on 4 vCPUs (AMD EPYC), summing to 26 min.", "Our DFT code, r²SCAN single point, 119 runs (40 atoms, 16 k-points): 23 to 36 s each on 16 vCPUs (AMD EPYC), summing to 57 min.", "Our DFT code, r²SCAN DFPT permittivity and Born charges with their ground state (20 atoms, 30 k-points, 288-point k-mesh for the field's response in a reduced basis): 8.6 min on 16 vCPUs (AMD EPYC).", "phonopy, phonon spectrum and thermal properties from given force constants (20 atoms): 8 s on 4 vCPUs (AMD EPYC).", "phonopy, phonon density of states from given force constants (20 atoms): 4 s on 4 vCPUs (AMD EPYC).", "phonopy, phonon dispersion from given force constants (20 atoms): 2 s on 4 vCPUs (AMD EPYC).", "Together these used 19 vCPU-hours."]}}